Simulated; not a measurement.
{"material": "HfO2 with Sr on 3.12% of the cation sites and compensating vacancies on 1.56% of the O sites, as a (001) film at +1% biaxial strain", "series": ["Fluorite oxides with 1 Sr on cation sites and 1 anion vacancy, in a cell of 32 formula units, as a (001) film at +1% strain: the host changes", "HfO2 with 1 Sr on cation sites and 1 anion vacancy, in a cell of 32 formula units, as a (001) film: the strain changes", "HfO2 with 1 X on cation sites and 1 anion vacancy, in a cell of 32 formula units, as a (001) film at +1% strain: the element X changes"], "method": "Plane-wave PAW DFT in our DFT code, with static nuclei, in a neutral periodic cell of 32 formula units, Hf31SrO63. Structures were searched with the learned potential PET-MAD, which also proposed the steps, and relaxed on r²SCAN+rVV10's forces at the k-point (¼, ¼, ¼). Values in r²SCAN, PBEsol and LDA are each relaxed again in that functional, on its own lattice, and HSE06's are single points on the r²SCAN+rVV10 structures. Energies, gaps and charges are taken on four k-points that include Γ, after a search for lower electronic states, which also tries spin in the main method, and in the others if the gap is narrow. A gap is between the last filled and the first empty level there, a defect's included. The smooth cutoff is centred at 570 eV, or 510 eV in HSE06. The film is a bulk cell with no surfaces, whose plane is held at this strain from the same composition's stress-free polar phase (positive is tensile). It can stretch and shear out of that plane. The polar phase's long axis is a, its polar and spacer layers alternate along b, and its polar axis is c. Space groups are those of the pure oxides. Each phase was tested for a plateau by relaxing its atoms further, towards 0.001 eV/Å, and then its cell if they moved, and any fall of over 0.5 meV per formula unit was kept. The cations are in one fixed quasi-random arrangement. Coordinations are Hoppe's effective ones, with their weighted bond lengths. PET-MAD tried each compensating vacancy or guest anion on each site in turn, separately in each stress-free phase. The search for the tetragonal phase leans against forms in which Hf and Zr lose their eighth bond, and of two searches for a sevenfold phase, one that keeps it whole is preferred to one that half collapses. Each rival phase is clamped to the same plane, in the lowest of the orientations that fit it best. The polar phase has the film's named orientation, and is listed again in its own lowest one, which is the fair match for its rivals. Lattices are in the first one's axes. The orientations that are tried follow the pure phase's shape and symmetry, so with dopants or vacancies an untried one can lie lower. The other methods keep the main one's orientations, which needn't be their lowest, as the functionals differ in how far they favour a denser one. A phase that wasn't found may last in an orientation that fits less well. Two cells' levels are lined up by the mean electrostatic potential at their O atoms. There is no vibrational, surface or interface energy.", "known_errors": ["The checks against measurements give mean differences, for r²SCAN+rVV10 unless another method is named. Our marks were set beforehand. A value's is in brackets, and changes between compositions or stresses have to be within 50% of their size, with 80% going the right way.", "The polar phase's lattice constants, against measured ones of HfO2 with Ce, Y or Zr and of ZrO2: 0.6% off on 16 values (mark 1%). This met our marks.", "The HSE06 gap, against a film of Hf0.5Zr0.5O2: 6% too high on 1 value (mark 10%). This met our marks.", "The tetragonal phase's energy over the monoclinic's at 0 K, against the heats of that change in hot HfO2 and ZrO2: 28% too high on 2 values (mark 30%); the change is 98% off. This missed our marks.", "Whether the dopants with which one lab found a high remanent polarisation (Y, La, Sr, Ba, Nd, Sm and Er) favour polar over monoclinic HfO2, at 6.25%, more than those with a low one (Al, Ga, In, Mg, Co and Ni): 42 of 42 pairs go the right way. This met our marks. The order within either group wasn't tested.", "Which way HfO2's phases move with more Y, Sr, Ba, Mg or Ce, against experiment: 5 of 6 go the right way. This met our marks. The wrong one is Mg's.", "Other dopants weren't checked, nor the effects of vacancies or strain.", "VASP's r²SCAN+rVV10 differs by 6% on 23 energies (of 36 meV per formula unit on average).", "In undoped crystals, on 33 energies (of 47 meV per formula unit on average), the differences from the RPA are 6% for r²SCAN+rVV10, 33% for r²SCAN, 13% for PBEsol, 35% for LDA and 50% for HSE06.", "A doped cell's stress-free phases are searched twice, the second time harder. So a lower form may remain.", "Another quasi-random arrangement of the dopants changed 84 energies between phases by 24% on average, and 28 meV per formula unit at most."], "energy_over_the_polar_phase_meV_per_formula_unit": {"monoclinic (P2₁/c)": {"r²SCAN+rVV10": -29.7, "r²SCAN": -42.9, "PBEsol": -45.4, "LDA": -36.2, "HSE06": -48.6, "methods_agree_on_the_sign": "yes"}, "antipolar orthorhombic (Pbca)": {"r²SCAN+rVV10": -24.3, "r²SCAN": -20.6, "PBEsol": -20.9, "LDA": -22.5, "HSE06": -15.0, "methods_agree_on_the_sign": "yes"}, "best-oriented polar": {"r²SCAN+rVV10": -5.8, "r²SCAN": -5.7, "PBEsol": -5.4, "LDA": -5.6, "HSE06": -2.3, "methods_agree_on_the_sign": "yes"}}, "lowest_of_these": {"r²SCAN+rVV10": "monoclinic", "r²SCAN": "monoclinic", "PBEsol": "monoclinic", "LDA": "monoclinic", "HSE06": "monoclinic"}, "changes": {"from": "HfO2 with Sr on 3.12% of the cation sites and compensating vacancies on 1.56% of the O sites, as a (001) film at 0% biaxial strain", "the monoclinic (P2₁/c) phase's energy over that of the polar phase in the film's named orientation, in meV per formula unit": {"r²SCAN+rVV10": -4.1, "r²SCAN": -3.0, "PBEsol": -4.5, "LDA": -5.6, "HSE06": -3.7, "methods_agree_on_the_sign": "yes"}, "the antipolar orthorhombic (Pbca) phase's energy over that of the polar phase in the film's named orientation, in meV per formula unit": {"r²SCAN+rVV10": -6.0, "r²SCAN": -4.9, "PBEsol": -5.8, "LDA": -6.5, "HSE06": 0.6, "methods_agree_on_the_sign": "too close to tell"}, "the best-oriented polar phase's energy over that of the polar phase in the film's named orientation, in meV per formula unit": {"r²SCAN+rVV10": -5.8, "r²SCAN": -5.7, "PBEsol": -5.4, "LDA": -5.6, "HSE06": -2.3, "methods_agree_on_the_sign": "yes"}, "the polar phase's gap, in eV": {"r²SCAN+rVV10": -0.06, "r²SCAN": -0.04, "PBEsol": -0.05, "LDA": -0.05, "HSE06": -0.06, "methods_agree_on_the_sign": "yes"}, "the polar phase's last filled and first empty levels, in eV": {"HSE06": [0.0, -0.06]}}, "phases": {"polar orthorhombic (Pca2₁)": {"search": "PET-MAD relaxed 17 starts, of which 17 kept this phase, and r²SCAN+rVV10 refined 1.", "r²SCAN+rVV10": {"a_b_c_A": [5.296, 5.073, 5.037], "volume_per_cation_site_A3": 33.83, "by_element": {"Sr": {"coordination": 6.3, "bond_A": 2.444, "bader_charge_e": 1.59}, "Hf": {"coordination": 6.6, "bond_A": 2.135, "bader_charge_e": 2.73}, "O": {"coordination": 3.3, "bond_A": 2.136, "bader_charge_e": -1.37}}, "mean_anion_shifts_from_fluorite_A": {"tetragonal_along_a": 0.355, "polar_along_c": 0.272, "antipolar_along_c": 0.275}, "mean_stress_in_the_plane_GPa": 4.4, "rms_shift_from_the_pure_phase_A": 0.1}, "r²SCAN": {"a_b_c_A": [5.312, 5.086, 5.054]}, "PBEsol": {"a_b_c_A": [5.292, 5.073, 5.034]}, "LDA": {"a_b_c_A": [5.245, 5.032, 4.987]}, "gap_eV": {"r²SCAN+rVV10": 4.1, "r²SCAN": 4.17, "PBEsol": 3.64, "LDA": 3.59, "HSE06": 5.23}, "lowest_sites_found": [{"what": "anion vacancy", "bonded_sites": ["Hf", "Hf", "Sr"], "nearest_dopant_A": 2.0}]}, "monoclinic (P2₁/c)": {"search": "PET-MAD relaxed 22 starts, of which 22 kept this phase, and r²SCAN+rVV10 refined 4.", "r²SCAN+rVV10": {"a_b_c_A": [5.296, 5.073, 5.221], "angles_deg": [98.9, 90.0, 90.0], "volume_per_cation_site_A3": 34.64, "by_element": {"Sr": {"coordination": 5.7, "bond_A": 2.399, "bader_charge_e": 1.59}, "Hf": {"coordination": 6.6, "bond_A": 2.131, "bader_charge_e": 2.72}, "O": {"coordination": 3.4, "bond_A": 2.133, "bader_charge_e": -1.36}}, "mean_stress_in_the_plane_GPa": 3.3}, "r²SCAN": {"a_b_c_A": [5.312, 5.086, 5.253], "angles_deg": [99.1, 90.0, 90.0]}, "PBEsol": {"a_b_c_A": [5.292, 5.073, 5.237], "angles_deg": [99.2, 90.0, 90.0]}, "LDA": {"a_b_c_A": [5.245, 5.032, 5.182], "angles_deg": [99.2, 90.0, 90.0]}, "gap_eV": {"r²SCAN+rVV10": 4.35, "r²SCAN": 4.42, "PBEsol": 3.85, "LDA": 3.77, "HSE06": 5.46}, "last_filled_and_first_empty_levels'_shifts_from_the_polar_phase_eV": {"HSE06": [-0.03, 0.2]}, "lowest_sites_found": [{"what": "anion vacancy", "bonded_sites": ["Hf", "Hf", "Sr"], "nearest_dopant_A": 2.1}]}, "antipolar orthorhombic (Pbca)": {"search": "PET-MAD relaxed 18 starts, of which 18 kept this phase, and r²SCAN+rVV10 refined 2.", "r²SCAN+rVV10": {"a_b_c_A": [5.296, 5.073, 4.973], "angles_deg": [89.8, 89.8, 90.0], "volume_per_cation_site_A3": 33.4, "by_element": {"Sr": {"coordination": 6.3, "bond_A": 2.467, "bader_charge_e": 1.6}, "Hf": {"coordination": 6.7, "bond_A": 2.133, "bader_charge_e": 2.73}, "O": {"coordination": 3.4, "bond_A": 2.133, "bader_charge_e": -1.37}}, "mean_stress_in_the_plane_GPa": 2.3}, "r²SCAN": {"a_b_c_A": [5.312, 5.086, 4.988], "angles_deg": [89.9, 89.8, 90.0]}, "PBEsol": {"a_b_c_A": [5.292, 5.073, 4.973], "angles_deg": [89.9, 89.8, 90.0]}, "LDA": {"a_b_c_A": [5.245, 5.032, 4.927], "angles_deg": [89.9, 89.8, 90.0]}, "gap_eV": {"r²SCAN+rVV10": 4.72, "r²SCAN": 4.73, "PBEsol": 4.16, "LDA": 4.06, "HSE06": 5.88}, "last_filled_and_first_empty_levels'_shifts_from_the_polar_phase_eV": {"HSE06": [-0.07, 0.58]}, "lowest_sites_found": [{"what": "anion vacancy", "bonded_sites": ["Hf", "Hf", "Sr"], "nearest_dopant_A": 2.0}]}, "tetragonal (P4₂/nmc)": {"search": "PET-MAD relaxed 1 start, of which 0 kept this phase, and r²SCAN+rVV10 refined 1.", "not_found": "In r²SCAN+rVV10 it relaxed to a structure nearer to the polar phase. It ended 0.10 Å rms from the pure polar phase, with 0 atoms over 0.7 Å from its sites, and 8% of the way to the antipolar phase. That end lies at +0.0 meV per formula unit from the polar phase."}, "non-polar orthorhombic (Pbcn)": {"search": "PET-MAD relaxed 2 starts, of which 0 kept this phase, and r²SCAN+rVV10 refined 1.", "not_found": "In r²SCAN+rVV10 it relaxed to a structure nearer to the polar phase. It ended 0.10 Å rms from the pure polar phase, with 0 atoms over 0.7 Å from its sites, and 7% of the way to the antipolar phase. That end lies at -5.8 meV per formula unit from the polar phase."}, "best-oriented polar": {"search": "PET-MAD relaxed 18 starts, of which 18 kept this phase, and r²SCAN+rVV10 refined 2.", "r²SCAN+rVV10": {"a_b_c_A": [5.296, 5.073, 5.002], "volume_per_cation_site_A3": 33.59, "by_element": {"Sr": {"coordination": 6.2, "bond_A": 2.44, "bader_charge_e": 1.59}, "Hf": {"coordination": 6.6, "bond_A": 2.131, "bader_charge_e": 2.73}, "O": {"coordination": 3.3, "bond_A": 2.132, "bader_charge_e": -1.37}}, "mean_stress_in_the_plane_GPa": 2.2}, "r²SCAN": {"a_b_c_A": [5.312, 5.086, 5.017]}, "PBEsol": {"a_b_c_A": [5.292, 5.073, 5.001]}, "LDA": {"a_b_c_A": [5.245, 5.032, 4.957]}, "gap_eV": {"r²SCAN+rVV10": 4.17, "r²SCAN": 4.22, "PBEsol": 3.7, "LDA": 3.65, "HSE06": 5.3}, "last_filled_and_first_empty_levels'_shifts_from_the_polar_phase_eV": {"HSE06": [-0.02, 0.04]}}}, "r²SCAN+rVV10_structure_of_the_polar_phase": {"cell_A": [[10.591, 0.0, 0.0], [0.0, 10.145, 0.0], [0.0, -0.004, 10.073]], "fractional_positions": {"Sr": "0.0007 0.9897 0.9968", "Hf": "0.0182 0.0097 0.4997; 0.9862 0.2405 0.2464; 0.9857 0.2435 0.7517; 0.0178 0.5133 0.0036; 0.0190 0.5032 0.4963; 0.9854 0.7402 0.2561; 0.9904 0.7320 0.7300; 0.2325 0.0103 0.2510; 0.2346 0.0103 0.7515; 0.2620 0.2394 0.9984; 0.2668 0.2405 0.4999; 0.2358 0.5096 0.2493; 0.2353 0.5072 0.7520; 0.2709 0.7446 0.0012; 0.2712 0.7449 0.5011; 0.5164 0.0119 0.9999; 0.5186 0.0112 0.4989; 0.4824 0.2427 0.2493; 0.4841 0.2421 0.7494; 0.5115 0.5052 0.0012; 0.5169 0.5082 0.5020; 0.4838 0.7434 0.2522; 0.4854 0.7438 0.7500; 0.7362 0.0144 0.2460; 0.7360 0.0126 0.7459; 0.7649 0.2461 0.0010; 0.7695 0.2425 0.4995; 0.7339 0.5063 0.2541; 0.7347 0.5093 0.7526; 0.7480 0.7373 0.0110; 0.7650 0.7442 0.5019", "O": "0.1370 0.1488 0.1297; 0.1167 0.1455 0.3759; 0.1351 0.1424 0.6220; 0.1254 0.1585 0.8680; 0.0673 0.4139 0.1797; 0.1853 0.4086 0.4283; 0.0691 0.4114 0.6775; 0.1852 0.4166 0.9330; 0.1361 0.6482 0.1243; 0.1172 0.6422 0.3754; 0.1373 0.6436 0.6220; 0.1093 0.6492 0.8729; 0.0748 0.9043 0.2082; 0.1890 0.9144 0.4426; 0.0634 0.9118 0.6906; 0.1968 0.9034 0.9224; 0.3852 0.1064 0.1231; 0.3677 0.1076 0.3748; 0.3870 0.1080 0.6241; 0.3682 0.1057 0.8744; 0.3187 0.3429 0.1796; 0.4349 0.3414 0.4308; 0.3179 0.3421 0.6795; 0.4324 0.3407 0.9277; 0.3860 0.6066 0.1268; 0.3666 0.6078 0.3755; 0.3870 0.6071 0.6258; 0.3639 0.6089 0.8751; 0.3229 0.8436 0.1798; 0.4365 0.8429 0.4293; 0.3210 0.8416 0.6795; 0.4447 0.8397 0.9312; 0.6307 0.1464 0.1228; 0.6182 0.1442 0.3721; 0.6357 0.1469 0.6224; 0.6127 0.1426 0.8734; 0.5676 0.4084 0.1793; 0.6835 0.4093 0.4305; 0.5695 0.4121 0.6828; 0.6842 0.4160 0.9312; 0.6301 0.6410 0.1316; 0.6148 0.6450 0.3794; 0.6379 0.6450 0.6295; 0.6109 0.6426 0.8792; 0.5765 0.9048 0.1734; 0.6864 0.9101 0.4262; 0.5705 0.9104 0.6775; 0.7037 0.9120 0.9275; 0.8723 0.1202 0.1300; 0.8695 0.1041 0.3757; 0.8870 0.1086 0.6232; 0.8553 0.1258 0.8655; 0.8200 0.3489 0.1781; 0.9340 0.3405 0.4261; 0.8176 0.3456 0.6749; 0.9299 0.3562 0.9233; 0.8810 0.6099 0.1232; 0.8638 0.6080 0.3753; 0.8857 0.6010 0.6222; 0.8656 0.6457 0.8748; 0.8300 0.8502 0.1643; 0.9361 0.8358 0.4382; 0.8226 0.8431 0.6812"}}, "run_times": ["one phase's search with PET-MAD, and its r²SCAN+rVV10 relaxations in our DFT code, 10 runs (95 atoms): 397 to 3,605 s each on 4 vCPUs (AMD EPYC).", "tighter r²SCAN+rVV10 relaxations of the phases in our DFT code, 5 runs (95 atoms): 53 to 198 s each on 8 vCPUs (AMD EPYC, Intel Xeon).", "one phase's r²SCAN+rVV10 relaxations in our DFT code as a clamped film, with starts and steps from PET-MAD, 6 runs (95 atoms): 133 to 639 s each on 8 vCPUs (AMD EPYC, Intel Xeon).", "r²SCAN+rVV10 single points in our DFT code, with a search for lower electronic states and Bader charges (95 atoms): 5,631 s on 8 vCPUs (Intel Xeon).", "the phases, bands and saddle relaxed again in r²SCAN, in our DFT code, with steps from PET-MAD (95 atoms): 4,627 s on 8 vCPUs (Intel Xeon).", "tighter r²SCAN relaxations of the phases in our DFT code (95 atoms): 749 s on 8 vCPUs (Intel Xeon).", "r²SCAN single points in our DFT code, with a search for lower electronic states (95 atoms): 583 s on 8 vCPUs (AMD EPYC).", "the phases, bands and saddle relaxed again in PBEsol, in our DFT code, with steps from PET-MAD (95 atoms): 3,076 s on 8 vCPUs (Intel Xeon).", "tighter PBEsol relaxations of the phases in our DFT code (95 atoms): 209 s on 8 vCPUs (AMD EPYC).", "PBEsol single points in our DFT code, with a search for lower electronic states (95 atoms): 798 s on 8 vCPUs (Intel Xeon).", "the phases, bands and saddle relaxed again in LDA, in our DFT code, with steps from PET-MAD (95 atoms): 4,947 s on 8 vCPUs (Intel Xeon).", "tighter LDA relaxations of the phases in our DFT code (95 atoms): 235 s on 8 vCPUs (Intel Xeon).", "LDA single points in our DFT code, with a search for lower electronic states (95 atoms): 236 s on 8 vCPUs (AMD EPYC).", "HSE06 single points in our DFT code, with a search for lower electronic states (95 atoms): 3,489 s on 16 vCPUs (AMD EPYC).", "HSE06 single points in our DFT code, with a search for lower electronic states (95 atoms): 100 s on one H100."]}